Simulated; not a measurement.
{"formula": "ZnSiP2", "space_group": "I-42d", "property": "the elastic constants, and the bulk, shear and Young's moduli, in HSE06", "method": {"name": "small strains in HSE06, starting from the crystal as relaxed in HSE06", "program": "dft", "run_in": "HSE06", "as_run": ["The DFT code strained the relaxed crystal in HSE06. Its stresses are corrected for a coarse k-mesh by runs of r²SCAN."], "in_general": "The crystal is relaxed in HSE06, with D3 dispersion if its ground state is in HSE06+D3 or has layers, chains or molecules, and strained slightly along each independent direction, in its magnetic order. Each cell's atoms are relaxed on a coarse k-mesh, and r²SCAN's change of stress on a fine one corrects for that, except in magnetic, correlated or nearly gapless insulators. The moduli are Hill's means at 0 K. The DFT code relaxes the crystal and each strained cell's atoms, and gives the stresses. Our own scripts combine them and fit the constants."}, "notes": ["The DFT code strained the relaxed crystal in HSE06. Its stresses are corrected for a coarse k-mesh by runs of r²SCAN."], "values": {"bulk_modulus_in_HSE06_in_GPa": 92, "shear_modulus_in_HSE06_in_GPa": 58, "Young's_modulus_in_HSE06_in_GPa": 143}, "structure": {"cell": {"a": 5.404, "c": 10.46}, "sites": [["Zn", "4a", 0, 0, 0], ["Si", "4b", 0, 0, 0.5], ["P", "8d", 0.2699, 0.25, 0.125]], "relaxed_in": "HSE06", "starting_structure": "a calculated one from the Open Quantum Materials Database"}, "notes_on_the_results": {"notes": ["Elastic constants in GPa (atoms relaxed under strains of about 1%, x along a and y in the plane of a and b): C₁₁ = 147, C₁₂ = 61.0, C₁₃ = 67.4, C₃₃ = 144, C₄₄ = 74.7, C₆₆ = 71.8.", "A polycrystal, by Hill's mean: bulk modulus 92.1 GPa, shear modulus 57.8 GPa, Young's modulus 143 GPa, Poisson's ratio 0.24.", "Held at the hybrid's lattice and not its own, and with its atoms relaxed, r²SCAN gives a bulk modulus of 89.9 GPa and a shear modulus of 59.3 GPa."]}, "run_times": {"this_calculation": ["r²SCAN relaxation in a fixed cell for the elastic constants, 3 runs (8 atoms, 147 k-points): from 11 s (3 steps) to 21 s (5 steps) on 4 vCPUs (AMD EPYC), summing to 52 s.", "r²SCAN relaxation in a fixed cell for the elastic constants, 2 runs (8 atoms, 147 k-points): 12 s (4 steps) and 13 s (5 steps) on 16 vCPUs (AMD EPYC).", "HSE06 relaxation in a fixed cell for the elastic constants, 4 runs (8 atoms, 32 k-points): from 37 s (3 steps) to 80 s (4 steps) on 16 vCPUs, summing to 4.2 min.", "r²SCAN single point for the elastic constants, 8 runs (8 atoms): from 3 s (32 k-points) to 6 s (147 k-points) on 4 vCPUs (AMD EPYC), summing to 34 s.", "Together these used 80 vCPU-minutes."]}}